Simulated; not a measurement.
{"formula": "Ca3Ag2In", "space_group": "Cmmm", "property": "relaxed structure and formation energy", "method": {"name": "r²SCAN", "program": "dft", "known_error": "On alloys and other crystals with few anions or none in our tests, it missed measured formation enthalpies by 0.05 eV per atom and volumes by 1.5% on average. Its competing phases and elements may have used any of our builds. Put on one zero, their energies agreed within 0.13 meV per atom in nine of ten, but about one magnetic run in fifty ended in another state."}, "notes": ["A learned potential took the relaxation's first steps, and DFT finished it. No distortion of lower symmetry was looked for, except any that an order of spins or orbitals brings, so the crystal may be unstable against one.", "The hull is built from a list of measured and predicted phases of these elements, in the same method. Most of those were relaxed by a learned potential and then loosely by DFT, which in a few left the potential's cell as it was.", "In our tests the cohesive energies of 22 transition metals missed by 0.4 eV per atom on average, and a compound carries its elements' errors in proportion.", "The states at the Fermi level are averaged over about 0.1 eV.", "A label such as Ca1 counts that element's sites, in the structure's order.", "The formation energy is relative to fcc Ca, fcc Ag and tetragonal In.", "Our list of phases has no other structure of this formula, so none was compared."], "structure": {"cell": {"a": 5.342, "b": 15.901, "c": 3.688}, "sites": [["Ca", "2a", 0, 0, 0], ["Ca", "4i", 0, 0.3286, 0], ["Ag", "4j", 0, 0.1605, 0.5], ["In", "2c", 0.5, 0, 0.5]], "relaxed_in": "r²SCAN", "before_relaxation": {"source": "a calculated one from the Alexandria database", "space_group": "Cmmm", "cell": {"a": 5.446, "b": 16.249, "c": 3.598}, "sites": [["Ca", "2a", 0, 0, 0], ["Ca", "4i", 0, 0.3278, 0], ["Ag", "4j", 0, 0.1612, 0.5], ["In", "2c", 0.5, 0, 0.5]]}}, "values": {"formation_energy_eV_per_atom": -0.38, "energy_above_hull_meV_per_atom": 20, "cohesive_energy_eV_per_atom": 2.78, "band_gap_eV": 0.0, "states_at_fermi_level_per_eV_per_atom": 0.49, "unenhanced_sommerfeld_coefficient_mJ_per_K2_per_mol_of_atoms": 1.14, "density_g_per_cm3": 4.78, "volume_Å3_per_atom": 26.11, "magnetic_order": "none", "dimensions_of_bonding": 3, "is_polar": false, "nearest_neighbours_Å": {"Ca–Ag": 3.15, "Ca–In": 3.25}, "neighbours": {"Ca1": "4 Ag at 3.15 Å, 4 In at 3.25 Å and 6 Ca (2 at 3.69 and 4 at 3.82 Å)", "Ca2": "6 Ag at 3.25 Å, 2 In at 3.29 Å and 6 Ca (2 at 3.66, 2 at 3.69 and 2 at 3.82 Å)", "Ag": "8 Ca (2 at 3.15 and 6 at 3.25 Å), 2 Ag at 3.69 Å and 2 In at 3.69 Å", "In": "8 Ca (4 at 3.25 and 4 at 3.29 Å), 2 In at 3.69 Å and 4 Ag at 3.69 Å"}, "lowest_mixture_of_other_formulas": [{"formula": "CaAg", "space_group": "Pnma", "share_of_atoms": 0.667, "formation_energy_eV_per_atom": -0.308, "structure_is_by_analogy": true}, {"formula": "CaIn", "space_group": "I4/mmm", "share_of_atoms": 0.333, "formation_energy_eV_per_atom": -0.586, "structure_is_from": "the Materials Project"}], "energy_above_that_mixture_meV_per_atom": 20}, "notes_on_the_results": {"notes": ["The CaAg in the mixture lies 2 meV per atom below a measured form, which is in space group Cmcm (COD 1509163).", "The relaxed crystal is itself among the listed phases, one from Alexandria.", "No lower state came from starting with parallel spins."]}, "run_times": {"relaxation_and_ground_state": ["The learned potential PET-MAD, first guess at the structure, which DFT may not use (6 atoms): 12 s on 4 vCPUs (Intel Xeon).", "r²SCAN single point, 5 runs (6 atoms): from 6 s (240 k-points, light settings) to 15 s (240 k-points, spin-polarised, light settings) on 4 vCPUs (AMD EPYC), summing to 61 s.", "r²SCAN relaxation (6 atoms, 240 k-points, 4 steps): 18 s on 4 vCPUs (AMD EPYC).", "r²SCAN relaxation (6 atoms, 560 k-points, 4 steps): 13 s on 16 vCPUs (AMD EPYC).", "r²SCAN single point with band energies (6 atoms, 288 k-points, bands at 236 k-points): 10 s on 16 vCPUs (AMD EPYC).", "Together these used 12 vCPU-minutes."]}}